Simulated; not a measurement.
{"material": "amorphous Si₀.₈Zr₀.₂O₂ on monolayer WS₂", "family": "amorphous insulators on monolayer channels", "design": {"channel": "WS2", "host": "Si", "guest": "Zr", "share": 0.2, "nitrogen": 0}, "what": "one periodic stack of amorphous Si₀.₈Zr₀.₂O₂ and monolayer WS₂, with two interfaces", "formula": "W12Zr8H8O84S24Si32", "method": "A stack is periodic, with one perfect trigonal prismatic sheet of 12 formula units between the two faces of a film of the insulator. The film was melted and quenched alone by the learned potential PET-MAD, with every mass set to 25 u, and four hydrogens on each face, which extra anions balance (two H₂O in an oxide). Restraints kept it within 21 Å, the anions apart, and each hydrogen on an anion near its face. That potential, with D3's dispersion, laid the sheet on the film and set the stack's height. Then r²SCAN+rVV10 relaxed its atoms for up to about eight steps at Γ, and r²SCAN at one other k-point lined up the sheet and the film's middle by the potentials at their atoms. The insulator's edges are medians over 6 cells of the glass alone, which PET-MAD quenched and r²SCAN relaxed. They are from PBE0 with 1/ε∞ of exact exchange, in one snapshot of PET-MAD's zero-point and 300 K vibrations. The sheet is cut from the 2H crystal, as r²SCAN+rVV10 relaxes that. Its edges are the free sheet's in HSE06, each moved as spin–orbit coupling moves r²SCAN's. The code is our DFT code, but for the crystal, the spin–orbit shifts and the glass's ε∞, which are VASP's.", "check_against_measurements": {"summary": "This method failed its check, against 20 barriers for holes by photoemission on MoS₂ and WS₂ of one or more layers. A change of insulator was 1.31 eV off (root mean square), where 0.5 was allowed and predicting no change gives 1.28. The values were 1.0 eV off, and the worst, one each of TiO₂ and ZnO, 2.5 eV. Three changes of channel on silica were 0.95 eV off, against 0.57. Six conduction edges by internal photoemission were from 0.4 eV too low to 1.4 eV too high. These figures are from before hydrogen was tethered to the anions in the melt. The channel's gap, which the barrier for electrons subtracts, is unchecked, as are the density, the permittivity and the bonds.", "properties": {}}, "caveats": ["The barriers rest on the dipoles of the film's faces, which the potential and the assumed amount of hydrogen set, and the standard errors leave that out. The potential feels no long-range field, and nothing keeps a film unpolarised. So a stack's barriers are for the film's middle, between faces whose own can differ by 2 eV. An insulator that is grown on a sheet may meet it quite differently, and its screening of the sheet's gap isn't included.", "A stack has a gap if r²SCAN gives it over 0.3 eV at its one k-point. The others are averaged in, and the mean is unsound if they are the majority.", "By our own rule, a cell is partly crystallised if its cations' strongest Bragg peak is over half a perfect crystal's. Glassy ones have 0.15 to 0.4 of it, and some lie between.", "The hybrid's gaps of these glasses can miss those of real films by about 2 eV either way. Silica's is 9.9 eV against a measured 8.9 (Afanas'ev and Stesmans, 2000).", "The quick quench leaves defects in some films, such as molecules of water, or silicon with under four anions."], "against_photoemission": "This very pair wasn't compared. In the check's SiO₂ on monolayer WS₂, the barrier for holes is 0.97 eV above one group's measured value. In the check's SiO₂ on multilayer WS₂, the insulator's conduction edge over the channel's valence edge is 0.59 eV above one group's measured value, and the barrier for holes is 0.85 eV above one group's measured value. This design may miss by another amount.", "this_stack": {"electron_barrier_ev": 2.991, "hole_barrier_ev": 3.899, "r2scan_gap_at_one_k_point_ev": 2.495}, "mean_of_all_stacks": {"electron_barrier_ev": 2.551, "hole_barrier_ev": 4.341, "percent_with_a_gap": 100.0}, "partly_crystallised": false, "strongest_bragg_peak_of_the_cations": 0.204, "closest_pair_across_without_hydrogen": {"atoms": "S–O", "angstrom": 2.97}, "hydrogens_on_no_anion": 0, "quench_ps": 13.8, "structure_from_learned_potential": {"lattice_angstrom": [[10.97, 0.0, 0.0], [-5.485, 9.5, 0.0], [0.0, 0.0, 26.96]], "sites_fractional": [["W", 0.168, 0.6806, 0.0572], ["S", 0.8342, 0.3475, 0.999], ["S", 0.8348, 0.3473, 0.1148], ["W", 0.334, 0.0135, 0.057], ["S", 0.0011, 0.68, 0.999], ["S", 0.001, 0.6817, 0.1148], ["W", 0.1677, 0.1809, 0.0565], ["S", 0.8343, 0.8468, 0.9986], ["S", 0.834, 0.8476, 0.1131], ["W", 0.3344, 0.5139, 0.057], ["S", 0.0016, 0.1812, 0.9982], ["S", 0.0009, 0.1813, 0.1138], ["W", 0.5012, 0.8473, 0.0571], ["S", 0.1685, 0.5147, 0.9989], ["S", 0.1675, 0.5137, 0.1149], ["W", 0.501, 0.3478, 0.0573], ["S", 0.1682, 0.0143, 0.9986], ["S", 0.1673, 0.0145, 0.1143], ["W", 0.6669, 0.6801, 0.0568], ["S", 0.3354, 0.3477, 0.999], ["S", 0.3336, 0.3467, 0.1148], ["W", 0.8347, 0.015, 0.0562], ["S", 0.5011, 0.6805, 0.999], ["S", 0.5016, 0.6808, 0.1149], ["W", 0.6684, 0.1806, 0.057], ["S", 0.3344, 0.8471, 0.9993], ["S", 0.3347, 0.848, 0.1152], ["W", 0.835, 0.5141, 0.057], ["S", 0.501, 0.1807, 0.9997], ["S", 0.5014, 0.181, 0.1148], ["W", 0.002, 0.8474, 0.0564], ["S", 0.668, 0.5145, 0.9997], ["S", 0.6684, 0.5147, 0.115], ["W", 0.0015, 0.3478, 0.0565], ["S", 0.6674, 0.0142, 0.9988], ["S", 0.6692, 0.0145, 0.1147], ["O", 0.3808, 0.4624, 0.5548], ["O", 0.9211, 0.9127, 0.2928], ["O", 0.5755, 0.4056, 0.7245], ["O", 0.2231, 0.7829, 0.6481], ["Si", 0.95, 0.5129, 0.7936], ["O", 0.2908, 0.5828, 0.8166], ["O", 0.6625, 0.3717, 0.9073], ["O", 0.1967, 0.1365, 0.4471], ["Si", 0.4786, 0.0294, 0.4679], ["Si", 0.9631, 0.0435, 0.7476], ["Si", 0.6917, 0.3507, 0.8499], ["O", 0.0651, 0.5199, 0.5807], ["Si", 0.2469, 0.0721, 0.7405], ["Si", 0.3703, 0.2875, 0.3493], ["O", 0.4768, 0.9691, 0.4114], ["O", 0.3586, 0.3633, 0.2984], ["O", 0.4429, 0.0828, 0.2909], ["O", 0.2465, 0.5678, 0.6575], ["O", 0.2559, 0.1976, 0.5837], ["O", 0.357, 0.0868, 0.782], ["O", 0.6646, 0.0379, 0.253], ["O", 0.9579, 0.7186, 0.6644], ["O", 0.6234, 0.1848, 0.8384], ["O", 0.6455, 0.8208, 0.7287], ["O", 0.7433, 0.6473, 0.3209], ["Zr", 0.647, 0.1512, 0.3094], ["Zr", 0.133, 0.6519, 0.3366], ["O", 0.1523, 0.3438, 0.6105], ["O", 0.2923, 0.7097, 0.38], ["O", 0.3311, 0.0159, 0.4824], ["O", 0.0612, 0.5538, 0.4781], ["Si", 0.1111, 0.0488, 0.582], ["Zr", 0.4944, 0.0269, 0.7961], ["O", 0.848, 0.3448, 0.5254], ["O", 0.1324, 0.9509, 0.6209], ["O", 0.9707, 0.0549, 0.5985], ["Si", 0.6951, 0.8207, 0.7851], ["O", 0.0615, 0.1906, 0.276], ["Si", 0.6743, 0.9542, 0.511], ["O", 0.7607, 0.5563, 0.431], ["Si", 0.537, 0.6975, 0.4586], ["Si", 0.1754, 0.9967, 0.4749], ["O", 0.2778, 0.1162, 0.348], ["O", 0.761, 0.2841, 0.7155], ["Si", 0.3044, 0.3561, 0.6003], ["Si", 0.4559, 0.8309, 0.3815], ["Si", 0.6104, 0.9221, 0.6946], ["O", 0.0443, 0.3988, 0.3524], ["Si", 0.9763, 0.5093, 0.5306], ["O", 0.849, 0.3223, 0.4267], ["O", 0.9459, 0.1746, 0.7276], ["O", 0.1265, 0.1042, 0.764], ["O", 0.9298, 0.9248, 0.7052], ["O", 0.8474, 0.5513, 0.7612], ["Si", 0.8058, 0.9586, 0.6131], ["O", 0.2594, 0.3293, 0.38], ["O", 0.2904, 0.7263, 0.7373], ["O", 0.0068, 0.2036, 0.4149], ["Si", 0.7818, 0.7639, 0.2794], ["O", 0.3537, 0.8457, 0.8254], ["O", 0.5212, 0.8905, 0.3263], ["O", 0.0587, 0.2617, 0.8369], ["Si", 0.9202, 0.2676, 0.3859], ["O", 0.3703, 0.3665, 0.8557], ["O", 0.1715, 0.9167, 0.7163], ["O", 0.2184, 0.3738, 0.4748], ["O", 0.6759, 0.8218, 0.4847], ["O", 0.7851, 0.1027, 0.4856], ["O", 0.0776, 0.8586, 0.4437], ["Si", 0.2779, 0.0157, 0.3027], ["O", 0.4272, 0.7842, 0.2357], ["Zr", 0.1815, 0.3684, 0.3078], ["O", 0.6796, 0.6681, 0.7943], ["O", 0.3908, 0.6562, 0.4902], ["O", 0.0968, 0.9862, 0.5271], ["O", 0.5049, 0.5345, 0.4635], ["O", 0.7091, 0.9497, 0.5679], ["O", 0.4099, 0.412, 0.6475], ["O", 0.6769, 0.3862, 0.6196], ["Zr", 0.7325, 0.4944, 0.3623], ["O", 0.6318, 0.4299, 0.815], ["Si", 0.8435, 0.7728, 0.6776], ["O", 0.572, 0.0108, 0.7324], ["O", 0.8206, 0.7192, 0.2258], ["O", 0.2046, 0.5554, 0.2789], ["Zr", 0.9557, 0.6533, 0.4545], ["O", 0.8625, 0.4276, 0.8421], ["Si", 0.4147, 0.3563, 0.7028], ["O", 0.602, 0.8559, 0.8239], ["Si", 0.6876, 0.5392, 0.7652], ["O", 0.7321, 0.6337, 0.7063], ["O", 0.6059, 0.1919, 0.4713], ["O", 0.1855, 0.036, 0.2592], ["Si", 0.7727, 0.2442, 0.4787], ["O", 0.5233, 0.3504, 0.3706], ["O", 0.9742, 0.3885, 0.6645], ["O", 0.4735, 0.8189, 0.6622], ["Si", 0.3642, 0.4961, 0.4981], ["O", 0.7943, 0.1482, 0.3538], ["O", 0.338, 0.4022, 0.7431], ["Si", 0.1658, 0.2576, 0.4316], ["O", 0.1998, 0.8465, 0.3134], ["Si", 0.0387, 0.0382, 0.2582], ["O", 0.9798, 0.0154, 0.2019], ["O", 0.52, 0.9406, 0.5057], ["O", 0.33, 0.1858, 0.6973], ["O", 0.7416, 0.3531, 0.3132], ["O", 0.9651, 0.6046, 0.3727], ["O", 0.8528, 0.9564, 0.7916], ["Si", 0.1246, 0.8452, 0.662], ["O", 0.0013, 0.4194, 0.7615], ["Si", 0.5706, 0.8762, 0.2694], ["O", 0.0926, 0.655, 0.8071], ["Zr", 0.2461, 0.3842, 0.8094], ["O", 0.7795, 0.803, 0.6285], ["O", 0.6469, 0.7848, 0.2707], ["Si", 0.311, 0.7249, 0.6781], ["O", 0.7454, 0.0126, 0.6587], ["Si", 0.256, 0.7001, 0.7968], ["Si", 0.1093, 0.4573, 0.6266], ["Zr", 0.7707, 0.4508, 0.6745], ["O", 0.5383, 0.7556, 0.4033], ["Si", 0.9145, 0.3028, 0.7178], ["O", 0.9156, 0.6168, 0.5289], ["H", 0.282, 0.6262, 0.2583], ["H", 0.9258, 0.9171, 0.1928], ["H", 0.7504, 0.6337, 0.2103], ["H", 0.4085, 0.8338, 0.21], ["H", 0.513, 0.7775, 0.8347], ["H", 0.5851, 0.2923, 0.9233], ["H", 0.9672, 0.2509, 0.8407], ["H", 0.467, 0.3948, 0.8471]]}, "structure_after_r2scan": {"lattice_angstrom": [[10.97, 0.0, 0.0], [-5.485, 9.5, 0.0], [0.0, 0.0, 26.96]], "sites_fractional": [["W", 0.1615, 0.6918, 0.0566], ["S", 0.829, 0.3588, 0.9985], ["S", 0.8286, 0.3588, 0.1149], ["W", 0.3276, 0.0248, 0.0566], ["S", 0.9948, 0.6914, 0.9981], ["S", 0.995, 0.6924, 0.1147], ["W", 0.1614, 0.1919, 0.0565], ["S", 0.828, 0.8586, 0.998], ["S", 0.8268, 0.8577, 0.1133], ["W", 0.3282, 0.5253, 0.0565], ["S", 0.9954, 0.1926, 0.998], ["S", 0.9948, 0.1926, 0.1144], ["W", 0.4952, 0.8588, 0.0565], ["S", 0.1617, 0.5255, 0.9983], ["S", 0.1617, 0.5253, 0.1148], ["W", 0.4947, 0.359, 0.0568], ["S", 0.1618, 0.0255, 0.9981], ["S", 0.1615, 0.0251, 0.1146], ["W", 0.6606, 0.6914, 0.0562], ["S", 0.3284, 0.3587, 0.9983], ["S", 0.3276, 0.3585, 0.1149], ["W", 0.8284, 0.0261, 0.0562], ["S", 0.4943, 0.6919, 0.998], ["S", 0.4949, 0.6919, 0.1147], ["W", 0.6621, 0.1921, 0.0567], ["S", 0.3281, 0.8584, 0.9984], ["S", 0.3284, 0.8585, 0.1149], ["W", 0.8283, 0.5254, 0.0566], ["S", 0.4942, 0.1915, 0.999], ["S", 0.4948, 0.1917, 0.1149], ["W", 0.9952, 0.8586, 0.0562], ["S", 0.6613, 0.5256, 0.9986], ["S", 0.6617, 0.5258, 0.1149], ["W", 0.9952, 0.3589, 0.0565], ["S", 0.6614, 0.0257, 0.9981], ["S", 0.6621, 0.0253, 0.1148], ["O", 0.3739, 0.4675, 0.5556], ["O", 0.9206, 0.908, 0.2947], ["O", 0.579, 0.4049, 0.7236], ["O", 0.2358, 0.7904, 0.6478], ["Si", 0.9561, 0.5116, 0.794], ["O", 0.298, 0.5839, 0.8164], ["O", 0.6644, 0.3686, 0.9061], ["O", 0.1932, 0.1307, 0.4482], ["Si", 0.4786, 0.0236, 0.4678], ["Si", 0.968, 0.0405, 0.7479], ["Si", 0.6975, 0.3475, 0.8493], ["O", 0.061, 0.5124, 0.5816], ["Si", 0.2539, 0.0731, 0.7409], ["Si", 0.3691, 0.2811, 0.3503], ["O", 0.4745, 0.9589, 0.4121], ["O", 0.3573, 0.3557, 0.2993], ["O", 0.4412, 0.0797, 0.2909], ["O", 0.2394, 0.5638, 0.6594], ["O", 0.2573, 0.2, 0.5807], ["O", 0.3667, 0.0904, 0.7818], ["O", 0.6661, 0.0377, 0.2536], ["O", 0.9687, 0.7209, 0.6639], ["O", 0.6341, 0.182, 0.8376], ["O", 0.6515, 0.8165, 0.7285], ["O", 0.7385, 0.6434, 0.3225], ["Zr", 0.6462, 0.1501, 0.3093], ["Zr", 0.1297, 0.6475, 0.3349], ["O", 0.1505, 0.3383, 0.6136], ["O", 0.2897, 0.7028, 0.3779], ["O", 0.3321, 0.0127, 0.4818], ["O", 0.0607, 0.5474, 0.4791], ["Si", 0.1156, 0.048, 0.5817], ["Zr", 0.5022, 0.0265, 0.795], ["O", 0.8442, 0.3399, 0.5255], ["O", 0.1429, 0.9586, 0.6226], ["O", 0.9735, 0.0516, 0.5974], ["Si", 0.7, 0.8167, 0.7851], ["O", 0.06, 0.1864, 0.2792], ["Si", 0.6744, 0.9494, 0.5106], ["O", 0.7599, 0.5527, 0.4317], ["Si", 0.5339, 0.6915, 0.4571], ["Si", 0.1755, 0.9912, 0.4751], ["O", 0.2756, 0.1096, 0.3493], ["O", 0.7613, 0.2784, 0.7192], ["Si", 0.3035, 0.3558, 0.6003], ["Si", 0.4536, 0.8235, 0.3804], ["Si", 0.6139, 0.9147, 0.6938], ["O", 0.0432, 0.3928, 0.352], ["Si", 0.9739, 0.5036, 0.5312], ["O", 0.8514, 0.3202, 0.427], ["O", 0.9481, 0.1704, 0.7282], ["O", 0.1318, 0.1029, 0.7641], ["O", 0.9356, 0.9234, 0.7048], ["O", 0.8543, 0.5492, 0.7609], ["Si", 0.809, 0.9523, 0.6123], ["O", 0.2604, 0.3252, 0.3811], ["O", 0.2967, 0.7281, 0.7374], ["O", 0.0053, 0.1979, 0.4145], ["Si", 0.7808, 0.7602, 0.2805], ["O", 0.3597, 0.8476, 0.8252], ["O", 0.5213, 0.8879, 0.3261], ["O", 0.0647, 0.2593, 0.8365], ["Si", 0.9196, 0.2631, 0.3856], ["O", 0.3781, 0.3674, 0.8538], ["O", 0.1792, 0.9168, 0.7173], ["O", 0.215, 0.3686, 0.4753], ["O", 0.6729, 0.8177, 0.4825], ["O", 0.7857, 0.0988, 0.4858], ["O", 0.0785, 0.8531, 0.4435], ["Si", 0.2761, 0.0124, 0.3029], ["O", 0.4289, 0.785, 0.2355], ["Zr", 0.1842, 0.3675, 0.3076], ["O", 0.6846, 0.664, 0.7939], ["O", 0.387, 0.6537, 0.4876], ["O", 0.0996, 0.9776, 0.5281], ["O", 0.5011, 0.529, 0.4644], ["O", 0.711, 0.9393, 0.5668], ["O", 0.4125, 0.4103, 0.6466], ["O", 0.6805, 0.3778, 0.6207], ["Zr", 0.7321, 0.4908, 0.3628], ["O", 0.6373, 0.4242, 0.8134], ["Si", 0.8517, 0.771, 0.6773], ["O", 0.5741, 0.0039, 0.7308], ["O", 0.823, 0.7142, 0.2281], ["O", 0.204, 0.5538, 0.2781], ["Zr", 0.9558, 0.6474, 0.4546], ["O", 0.8688, 0.4272, 0.8426], ["Si", 0.4186, 0.356, 0.7021], ["O", 0.6065, 0.8522, 0.8234], ["Si", 0.6937, 0.5362, 0.7646], ["O", 0.7411, 0.6312, 0.7057], ["O", 0.6059, 0.1863, 0.4696], ["O", 0.1837, 0.0336, 0.2597], ["Si", 0.7724, 0.2398, 0.4783], ["O", 0.523, 0.3424, 0.3711], ["O", 0.9688, 0.3823, 0.6655], ["O", 0.4778, 0.807, 0.6616], ["Si", 0.3595, 0.4942, 0.498], ["O", 0.7896, 0.1433, 0.3548], ["O", 0.342, 0.4026, 0.7424], ["Si", 0.1639, 0.2524, 0.4319], ["O", 0.1982, 0.843, 0.3132], ["Si", 0.036, 0.0347, 0.2598], ["O", 0.9755, 0.0164, 0.204], ["O", 0.521, 0.9379, 0.5067], ["O", 0.3336, 0.1855, 0.697], ["O", 0.7445, 0.3523, 0.3131], ["O", 0.9639, 0.598, 0.3733], ["O", 0.8578, 0.952, 0.7917], ["Si", 0.1344, 0.8489, 0.6625], ["O", 0.0073, 0.4178, 0.7619], ["Si", 0.5721, 0.8751, 0.2693], ["O", 0.0986, 0.6542, 0.8072], ["Zr", 0.2514, 0.3848, 0.809], ["O", 0.7862, 0.7985, 0.6279], ["O", 0.6471, 0.7825, 0.2702], ["Si", 0.315, 0.7234, 0.6781], ["O", 0.7483, 0.0063, 0.6576], ["Si", 0.2624, 0.7013, 0.7968], ["Si", 0.1053, 0.4515, 0.628], ["Zr", 0.7755, 0.4441, 0.6752], ["O", 0.5347, 0.7449, 0.4011], ["Si", 0.9152, 0.2978, 0.7198], ["O", 0.9149, 0.6124, 0.529], ["H", 0.2812, 0.6254, 0.2575], ["H", 0.9254, 0.9198, 0.1927], ["H", 0.7524, 0.632, 0.211], ["H", 0.4037, 0.8393, 0.214], ["H", 0.519, 0.7747, 0.8357], ["H", 0.5821, 0.2919, 0.9213], ["H", 0.9762, 0.2506, 0.8455], ["H", 0.4755, 0.3972, 0.8455]]}, "definitions": "The barrier for holes is the channel's valence edge less the insulator's, and that for electrons is the insulator's conduction edge less the channel's. By our own rule, the glass's valence edge passes over one filled level for every 20 anions, which in oxides usually puts it 0.2 to 0.7 eV under the highest, and with nitrogen can put it further. Its conduction edge passes over up to as many empty levels that are spread over fewer than ten atoms.", "run_times": ["r²SCAN and HSE06 on the channel in our DFT code, 2 runs (3 to 12 atoms): 22 to 28 s each on 16 vCPUs (AMD EPYC, Intel Xeon).", "melt, quench and vibrations of the glass with PET-MAD, 6 runs (105 atoms): 2,096 to 2,919 s each on 4 vCPUs (AMD EPYC).", "r²SCAN relaxation of the glass in our DFT code, 6 runs (105 atoms): 147 to 298 s each on 16 vCPUs (AMD EPYC, Intel Xeon).", "levels of the glass in our DFT code, once with HSE06 and twice with dielectric-dependent PBE0, 6 runs (105 atoms): 172 to 448 s each on 16 vCPUs (AMD EPYC, Intel Xeon).", "melt and quench of the film with PET-MAD, 16 runs (132 atoms): 1,744 to 2,681 s each on 4 vCPUs (AMD EPYC).", "relaxation of the sheet on the film with PET-MAD and D3, 16 runs (168 atoms): 298 to 774 s each on 4 vCPUs (AMD EPYC, Intel Xeon).", "r²SCAN+rVV10 relaxation of the stack in our DFT code, 16 runs (168 atoms): 59 to 331 s each on 16 vCPUs (AMD EPYC, Intel Xeon)."]}